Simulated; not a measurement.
{"formula": "Ba2TiGe2O8", "space_group": "P4bm", "property": "Seebeck coefficient against doping and temperature", "of": {"carriers": "holes"}, "method": {"name": "Boltzmann equation at a constant relaxation time, on HSE06's bands with spin–orbit coupling, as our own script fitted them to its levels and r²SCAN's", "program": "The DFT code and BoltzTraP2 26.3.1", "known_error": "In our only tests with gaps over 1 eV in r²SCAN, on three oxides and TiCoSb, whose gaps reach 2.2 eV, it fell short of all 14 measured coefficients, typically by a third."}, "notes": ["BoltzTraP2 interpolated the bands from 276 k-points that symmetry leaves distinct, and misses further points near the edges by about 3 meV.", "Each mass is that of one parabolic band with as many holes and the same conductivity or Seebeck coefficient.", "While one sign of carrier conducts, the coefficient depends on how the relaxation time changes with energy, and not on its length. The second set of values has scattering in proportion to the density of states, which in doped crystals missed measurements by more, nearly always falling short, and sometimes had the wrong sign.", "Doping only moves the Fermi level in the static crystal's bands, which is crude at 10²¹ per cm³. Phonon drag and polarons are left out, and whether the crystal can be so doped or so heated isn't calculated.", "The remaining notes are on the crystal's structure and ground state.", "A measured crystal that otherwise matches it is reported with a distortion to a lower symmetry, which the calculated one lacks.", "In a wide-gap oxide of Ti, V, Nb, Ta, Mo or W, the gap in r²SCAN is typically 0 to 15% below the measured edge of absorption, by our tests."], "caution": "Some of these results are doubtful; see the notes after them.", "structure": {"cell": {"a": 8.762, "c": 5.365}, "sites": [["Ba", "4c", 0.172, 0.672, 0], ["Ti", "2a", 0, 0, 0.4425], ["Ge", "4c", 0.3681, 0.8681, 0.4784], ["O", "2a", 0, 0, 0.7568], ["O", "2b", 0.5, 0, 0.3414], ["O", "4c", 0.3729, 0.8729, 0.7972], ["O", "8d", 0.0806, 0.1985, 0.3296]], "relaxed_in": "r²SCAN", "starting_structure": "a measured one from the Crystallography Open Database"}, "values": {"seebeck_coefficient_microvolt_per_K": null}, "ground_state": {"method": "r²SCAN", "program": "dft", "energy_above_hull_meV_per_atom": 9, "magnetic_order": "none"}, "notes_on_the_results": {"notes": ["The fit to HSE06's levels misses by more than our check allows. So the figures are only a guide, and aren't counted as this crystal's values.", "The bands are r²SCAN's, corrected by a fit to HSE06's own levels at 59 k-points. Near the edges the fit misses a point that is left out of it by about 125 meV, on average.", "The bands have a gap of 5.69 eV, against a gap of 4.51 eV in r²SCAN with spin–orbit coupling.", "Within 0.3 eV of their top, the valence bands have maxima at a point near k = (0.25, 0.25, 0.06) (2 valleys), at a point near k = (0.25, 0.25, 0.04) (2 valleys), at A (one valley, in one spin–orbit branch, 0.07 eV lower) and at Z (one valley, in one spin–orbit branch, 0.29 eV lower). Here k is in the reciprocal axes of the conventional cell. Near the conduction band's bottom the fit misses one of HSE06's own levels by 246 meV. Valleys with a barrier of under 15 meV between them count as one. Where the coupling parts the spins, a valley that is named for a point may lie beside it.", "The values without an axis are for grains of all orientations side by side. It can conduct under 5% as well along c as it does at best, so the coefficient there is of little use.", "The highest power factor is sought among the dopings of 10¹⁷ to 10²¹ per cm³ that give the coefficient the carriers' own sign, and leave the Fermi level within 0.5 eV of the gap. At 600 and 900 K it is still rising at one of those limits.", "The remaining notes are on the crystal's structure and ground state.", "The crystal's relaxation began in space group Cmm2 with 26 atoms in the primitive cell, and ended within 0.03 Å of the higher symmetry of space group P4bm."]}, "run_times": {"this_property": ["r²SCAN+SOC single point with band energies, 9 runs (26 atoms, 24 k-points): from 21 s (bands at 5 k-points) to 4.6 min (bands at 60 k-points) on 16 vCPUs, summing to 12 min.", "Gaussian-process model of a hybrid's correction to the bands, 5 runs: 2 to 4 s each on 4 vCPUs (AMD EPYC), summing to 15 s.", "HSE06+SOC single point with band energies, 5 runs (26 atoms, 8 k-points, light settings): from 2.5 min (bands at 9 k-points) to 3.1 min (bands at 12 k-points) on 32 vCPUs (AMD EPYC), summing to 14 min.", "BoltzTraP2, band interpolation and Boltzmann transport (26 atoms, 58 bands, 276 irreducible k-points): 18 s on 4 vCPUs (AMD EPYC).", "BoltzTraP2, band interpolation and search for valleys (26 atoms, 58 bands, 276 irreducible k-points): 7 s on 4 vCPUs (AMD EPYC).", "Together these used 11 vCPU-hours."]}}